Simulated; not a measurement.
{"reaction": "[Sn(H₂O)₆]⁴⁺ + F⁻ ⇌ [SnF(H₂O)₅]³⁺ + H₂O", "what": "Binding of F⁻, to give Sn(IV) with 1 × fluoride, at a net charge of +3", "ligand": {"name": "fluoride", "as_a_neutral_molecule": "HF", "SMILES_without_its_movable_protons,_and_with_its_donors_numbered": "[F-:1]"}, "about": "An equilibrium in water at 25 °C and infinite dilution, of the sort that decides what wet etches, cleans and polishes dissolve and keep in solution. A complex here has one central atom, and is given in its lowest form found, with whatever number of bound waters that has. Ions and ligands are crossed to fill series, so many of these species would really precipitate, polymerise or react further, or form too slowly to be seen, and none of that is considered.", "series": ["Binding of F⁻, to give M(IV) with 1 × fluoride, at a net charge of +3", "Binding of L, with a charge of −1, to give Sn(IV) with 1 × L, at a net charge of +3", "Binding of F⁻, to give Sn(IV) with n × fluoride, at a net charge of +4 − n"], "method": {"solvent": "There are two models of the water, both inside a continuum. The fuller one gives each solute 12 explicit outer waters, beyond any that are bound to its centre. The other has no outer waters. The continuum has no hydrogen bonds, and hydrates small or highly charged ions too weakly, so without outer waters a reaction that neutralises charge is often too favourable by many powers of ten.", "structures": "The learned potential OrbMol-v2, with a cheap continuum and corrections from DFT, searched the number of bound waters, the donors, the protons' places, the shape and the conformation. The lowest forms were then relaxed in B3LYP-D4 by PySCF, in C-PCM water with SMD's radii, with def2-SVP on H to F, def2-TZVP on heavier atoms (less the main groups' f functions), and diffuse functions on N, chalcogens and halogens. They were ranked by their free energy in ωB97M-V, the main method, less 8 kJ/mol for each bound water, which is our estimate of its gain from outer waters. The lowest was given outer waters, as were any close second and any likely form with one or two more bound waters, which may last only among outer ones. The lowest of those was then taken, by that method and the potential's vibrations, or by DFT's own where those were in doubt. It's used in every method. The model with no outer waters uses the form from which that cluster was begun, which needn't be its own lowest. Except under its clusters, a species is described below as it is with no outer waters.", "outer_waters": "The learned potential searched about 250 arrangements of the outer waters on that form, and B3LYP-D4 relaxed the whole of the likeliest cluster in which the solute keeps its protons and ligands. Its vibrations are from one-sided differences of DFT's forces, less the potential's estimate of their anharmonic error. A solute X has the chemical potential of X(H₂O)₁₂, less that of (H₂O)₁₂ at a twelfth of the liquid's concentration. One minimum so stands for the liquid's many arrangements. Bound waters may come off as it relaxes, which leaves more than 12 outer ones, and those further ones are subtracted at water's own chemical potential. The solute's conformation isn't searched again among the waters, so it may keep an inner hydrogen bond that they would really open. A free ligand, or an ion with only water's ligands, usually has the mean of two or three independent searches. Any CCSD(T) value with outer waters is ωB97M-V's, plus what CCSD(T) changes in the reaction without them, in which each proton is for this counted as H₃O⁺ less H₂O. There is none if a species has another form among the waters.", "free_energies": "All methods share the terms for nuclear motion: a rigid rotor with B3LYP-D4's unscaled harmonic vibrations, from differences of its forces, with Grimme's free-rotor entropy for modes under about 100 cm⁻¹. Small imaginary wavenumbers, which waters' nearly free turns often give, count as real. The terms include the spin's multiplicity and the symmetry number, which for a complex and its clusters is that of its donors on the nearest ideal polyhedron, halved if it's chiral and its ligand isn't. A linear complex has the whole molecule's, if that is larger. Other forms, conformers and orbital degeneracy aren't counted. Solutes are at 1 mol/L, and water is the pure liquid.", "energies": "Final energies are single points by PySCF, in the def2-TZVPD basis with density fitting, in SMD's continuum of water at 25 °C, with SMD18's radii for Br and I and at least 2 Å for each metal. Elements past Kr have def2's scalar-relativistic core potentials, and there is no other relativity, no spin–orbit coupling and no counterpoise correction. The second continuum is C-PCM, with 1.2 times the van der Waals radii (1.32 Å for H, and at least 2.4 Å for metals) and no surface tensions. The values in a vacuum are on the same structures. There most ions with two or more negative charges don't bind their last electrons, which only the basis holds in. CCSD(T) is a composite estimate of its basis limit in a vacuum, with ωB97M-V's solvation energy added: Hartree–Fock in quadruple zeta, MP2's correlation extrapolated from triple and quadruple zeta (both by PySCF), and Psi4's DLPNO-CCSD(T) less its local MP2 in triple zeta, with its normal cut-offs, but for a tight one on pairs and looser ones on triples. The bases are jun-cc-pV(n+d)Z for H, B to F and Al to Cl, cc-pwCVnZ for the d block, and aug-cc-pwCVnZ less its highest diffuse shell for the heavier p block, with core potentials from Cu on. The d block's outer cores and the heavier p block's d shells are correlated, and other cores are frozen. On 14 small reactions of ours, the local approximation was 0.014 eV (0.6% of their mean size) from canonical CCSD(T) on average, and at most 0.04 eV (3%), and bound every complex a little too weakly.", "water": "With outer waters, a water molecule's chemical potential is the step from (H₂O)₁₂ to (H₂O)₁₃, by the means of about 16 searches of each. Without them, it's that of one molecule in the continuum, at 55.34 mol/L.", "properties": "Charges, spins and Wiberg's bond orders are of ωB97M-V's orbitals in SMD, in intrinsic atomic orbitals that are built on the free atoms' Hartree–Fock orbitals. The frontier levels are that calculation's too, where the lowest empty one is often a diffuse state, and the dipole is about the centre of mass.", "tests": "Of 464 species that were searched again with twice the starts, 13 came out over 14 kJ/mol lower with outer waters, which is 2.5 powers of ten in a constant, and 13 as much higher. The largest fall was 25 kJ/mol. Of 925 searches of outer waters on ions that had several, 1 ended over 25 kJ/mol above their middle one, or the lower of two. Such a stray is left out, but wouldn't be noticed in a complex with a ligand, which nearly always has only one. In 189 reactions with no outer waters, ωB97M-V/def2-QZVPPD was 2.9 kJ/mol from the main method on average (4.2% of their free energies' mean size). In 189 reactions with no outer waters, ωB97M-V by Psi4 was 0.9 kJ/mol from the main method on average (1.3% of their free energies' mean size).", "runs": "The runs below include those on rival forms, whose warnings needn't apply to the forms that are used."}, "results": [{"model": "with 12 outer waters", "equation": "[Sn(H₂O)₆]⁴⁺ + F⁻ ⇌ [SnF(H₂O)₅]³⁺ + H₂O", "known_error": "Against 553 binding constants that were measured, or follow from measured constants, ωB97M-V's values with 12 outer waters were 2.5 powers of ten off on average (50% of their mean size), with a mean error of +1.8. The other methods' average misses were: PBE0-D3(BJ) 3.3, r²SCAN-D4 2.9, CCSD(T) 2.5 (on 131). Between like-charged cases that differ only in the ion or the ligand, the 2741 changes were off by 67% of their measured mean size, and 92% of the 1754 of a power of ten or more had the right sign. Within one oxidation state, the 2708 changes were off by 67% of their measured mean size, and 92% of the 1736 of a power of ten or more had the right sign. The check of ωB97M-V, whose marks were 2 powers of ten, 50% and 85%, was missed. For the 270 with a ligand that we class, like this one, as binding by one donor, the mean error was +0.3, with a standard deviation of 1.9. For the 3 with this case's charges, the mean error was +0.4. For the 4 with this ion, the mean error was −1.0. For the 44 with this ligand, the mean error was +0.1, with a standard deviation of 1.5.", "scatter": "Independent searches of one solute's outer waters scatter by about 6 kJ/mol, which here is a standard deviation of about 1.4 in the value.", "log₁₀ K of binding": {"ωB97M-V": 10.9, "PBE0-D3(BJ)": 10.4, "r²SCAN-D4": 10.1, "CCSD(T)": 13.4}, "agreement": "The 4 methods agree in sign, and span 3.3, or 30% of ωB97M-V's value. They share the structures and the model of the water, whose errors aren't in that spread."}, {"model": "with no outer waters", "equation": "[Sn(H₂O)₆]⁴⁺ + F⁻ ⇌ [SnF(H₂O)₅]³⁺ + H₂O", "known_error": "Against 553 binding constants that were measured, or follow from measured constants, ωB97M-V's values with no outer waters were 9.3 powers of ten off on average (185% of their mean size), with a mean error of +9.3. The other methods' average misses were: PBE0-D3(BJ) 10.0, r²SCAN-D4 10.1, LC-ωPBE-D3(BJ) 10.4, CCSD(T) 9.1 (on 188). Between like-charged cases that differ only in the ion or the ligand, the 2741 changes were off by 121% of their measured mean size, and 93% of the 1754 of a power of ten or more had the right sign. Within one oxidation state, the 2708 changes were off by 120% of their measured mean size, and 93% of the 1736 of a power of ten or more had the right sign. The check of ωB97M-V, whose marks were 2 powers of ten, 50% and 85%, was missed. For the 270 with a ligand that we class, like this one, as binding by one donor, the mean error was +6.9, with a standard deviation of 5.1. For the 3 with this case's charges, the mean error was +13.9. For the 4 with this ion, the mean error was +12.3. For the 44 with this ligand, the mean error was +14.4, with a standard deviation of 3.7.", "log₁₀ K of binding": {"ωB97M-V": 32.4, "PBE0-D3(BJ)": 32.6, "r²SCAN-D4": 33.9, "LC-ωPBE-D3(BJ)": 31.4, "CCSD(T)": 34.9}, "agreement": "The 5 methods agree in sign, and span 3.5, or 11% of ωB97M-V's value. They share the structures and the model of the water, whose errors aren't in that spread.", "in_another_continuum": {"ωB97M-V in C-PCM": 42.1}}], "free_energy's_parts_kJ_per_mol": {"ωB97M-V energy in a vacuum": -1844.6, "ωB97M-V SMD solvation": 1671.0, "B3LYP-D4 nuclear motion, with spin and symmetry": -11.4, "total with no outer waters": -185.0, "ωB97M-V change to the model with outer waters": 122.8, "total with 12 outer waters": -62.2}, "species": [{"species": "[Sn(H₂O)₆]⁴⁺", "spin": "singlet", "coordination_number": 6, "shape": "octahedral", "bonds_to_the_centre": [{"donor": "H₂O", "B3LYP-D4_lengths_Å": [2.082, 2.083, 2.085, 2.088, 2.09, 2.093], "ωB97M-V_bond_orders": [0.45, 0.45, 0.45, 0.45, 0.45, 0.45]}], "ωB97M-V_charges_e": {"Sn": 2.19, "H₂O, on average": 0.3}, "most_positive_proton": {"on": "O", "ωB97M-V_charge_e": 0.482, "B3LYP-D4_bond_length_Å": 0.98}, "ωB97M-V_levels_eV": {"highest filled": -14.3, "lowest empty": -1.283}, "ωB97M-V_dipole_D": 4.66, "ωB97M-V_SMD_solvation_energy_kJ_per_mol": -3456.5, "CCSD_T1_diagnostic": 0.011, "B3LYP-D4_zero_point_energy_kJ_per_mol": 399.6, "symmetry_number": 24, "searched": {"relaxations by the learned potential": 264, "constitutions ranked by DFT": 5, "forms that DFT began to relax": 6}, "other_forms": [{"form": "[Sn(H₂O)₇]⁴⁺", "spin": "singlet", "shape": "capped trigonal prismatic", "donors": {"H₂O": 7}, "free_energy_above_it_with_no_outer_waters_kJ_per_mol": {"ωB97M-V": 7.9, "PBE0-D3(BJ)": 12.5, "r²SCAN-D4": 1.8, "LC-ωPBE-D3(BJ)": 16.9}}], "forms_compared_with_outer_waters": {"about": "Each is from its own search, and as DFT left it. Their free energies are by ωB97M-V and the learned potential's vibrations, and are unsure by about 10 kJ/mol. ", "forms": [{"form": "[Sn(H₂O)₆]⁴⁺", "spin": "singlet", "shape": "octahedral", "donors": {"H₂O": 6}, "free_energy_kJ_per_mol": 0}, {"form": "[Sn(H₂O)₇]⁴⁺", "spin": "singlet", "shape": "capped octahedral", "donors": {"H₂O": 7}, "free_energy_kJ_per_mol": 28}]}, "its_clusters_with_outer_waters": [{"hydrogen_bonds_given_to_the_outer_waters": 12, "hydrogen_bonds_taken_from_them": 0, "ωB97M-V_charge_on_them_e": 1.43, "B3LYP-D4_bonds_to_the_centre_Å": {"H₂O": [2.072, 2.072, 2.074, 2.082, 2.094, 2.101]}, "ωB97M-V_chemical_potential_less_that_with_no_outer_waters_kJ_per_mol": -213.6}, {"hydrogen_bonds_given_to_the_outer_waters": 12, "hydrogen_bonds_taken_from_them": 0, "ωB97M-V_charge_on_them_e": 1.35, "B3LYP-D4_bonds_to_the_centre_Å": {"H₂O": [2.071, 2.077, 2.079, 2.09, 2.093, 2.118]}, "ωB97M-V_chemical_potential_less_that_with_no_outer_waters_kJ_per_mol": -195.9}]}, {"species": "F⁻", "spin": "singlet", "ωB97M-V_most_negative_donor's_charge_e": -1.0, "ωB97M-V_levels_eV": {"highest filled": -10.196, "lowest empty": 3.901}, "ωB97M-V_dipole_D": 0.0, "ωB97M-V_SMD_solvation_energy_kJ_per_mol": -358.7, "CCSD_T1_diagnostic": 0.0207, "B3LYP-D4_zero_point_energy_kJ_per_mol": 0.0, "symmetry_number": 1, "its_clusters_with_outer_waters": [{"hydrogen_bonds_given_to_the_outer_waters": 0, "hydrogen_bonds_taken_from_them": 5, "ωB97M-V_charge_on_them_e": -0.36, "ωB97M-V_chemical_potential_less_that_with_no_outer_waters_kJ_per_mol": -73.5}, {"hydrogen_bonds_given_to_the_outer_waters": 0, "hydrogen_bonds_taken_from_them": 4, "ωB97M-V_charge_on_them_e": -0.35, "ωB97M-V_chemical_potential_less_that_with_no_outer_waters_kJ_per_mol": -68.4}, {"hydrogen_bonds_given_to_the_outer_waters": 0, "hydrogen_bonds_taken_from_them": 4, "ωB97M-V_charge_on_them_e": -0.33, "ωB97M-V_chemical_potential_less_that_with_no_outer_waters_kJ_per_mol": -70.5}]}, {"species": "[SnF(H₂O)₅]³⁺", "spin": "singlet", "coordination_number": 6, "shape": "octahedral", "opposite_each_other": ["F and H₂O", "H₂O and H₂O", "H₂O and H₂O"], "bonds_to_the_centre": [{"donor": "F", "B3LYP-D4_lengths_Å": [1.933], "ωB97M-V_bond_orders": [0.59]}, {"donor": "H₂O", "B3LYP-D4_lengths_Å": [2.101, 2.104, 2.106, 2.109, 2.109], "ωB97M-V_bond_orders": [0.43, 0.43, 0.42, 0.42, 0.41]}], "ωB97M-V_charges_e": {"Sn": 2.18, "F": -0.6, "H₂O, on average": 0.28}, "most_positive_proton": {"on": "O", "ωB97M-V_charge_e": 0.477, "B3LYP-D4_bond_length_Å": 0.979}, "ωB97M-V_levels_eV": {"highest filled": -14.015, "lowest empty": -0.958}, "ωB97M-V_dipole_D": 14.28, "ωB97M-V_SMD_solvation_energy_kJ_per_mol": -2113.4, "CCSD_T1_diagnostic": 0.0126, "B3LYP-D4_zero_point_energy_kJ_per_mol": 336.3, "symmetry_number": 4, "searched": {"relaxations by the learned potential": 264, "constitutions ranked by DFT": 10, "forms that DFT began to relax": 6}, "other_forms": [{"form": "[SnF(H₂O)₆]³⁺", "spin": "singlet", "shape": "capped trigonal prismatic", "donors": {"F": 1, "H₂O": 6}, "free_energy_above_it_with_no_outer_waters_kJ_per_mol": {"ωB97M-V": 7.7, "PBE0-D3(BJ)": 13.1, "r²SCAN-D4": 3.1, "LC-ωPBE-D3(BJ)": 16.3}}], "B3LYP-D4_harmonic_wavenumbers_cm⁻¹": "54i 83 99 107 121 136 138 159 166 176 182 184 197 216 398 405 428 431 440 490 505 527 528 552 607 797 803 821 829 840 1583 1584 1587 1597 1605 3645 3647 3651 3651 3661 3716 3719 3722 3722 3723", "B3LYP-D4_atoms_Å": "Sn 0.000 0.000 0.000; F 0.912 -1.700 0.128; O -0.956 1.869 -0.205; O -1.723 -0.869 -0.850; O -0.788 -0.183 1.939; O 0.816 0.361 -1.905; O 1.640 1.039 0.816; H 2.101 1.693 0.254; H -1.601 0.315 2.158; H -1.955 -0.626 -1.770; H 1.098 -0.402 -2.449; H -0.650 2.608 0.359; H -0.869 -1.080 2.322; H 0.367 1.003 -2.492; H -1.935 1.887 -0.222; H 1.541 1.427 1.709; H -2.548 -0.868 -0.324", "forms_compared_with_outer_waters": {"about": "Each is from its own search, and as DFT left it. Their free energies are by ωB97M-V and the learned potential's vibrations, and are unsure by about 10 kJ/mol. ", "forms": [{"form": "[SnF(H₂O)₅]³⁺", "spin": "singlet", "shape": "octahedral", "donors": {"F": 1, "H₂O": 5}, "free_energy_kJ_per_mol": 0}, {"form": "[SnF(H₂O)₆]³⁺", "spin": "singlet", "shape": "capped trigonal prismatic", "donors": {"F": 1, "H₂O": 6}, "free_energy_kJ_per_mol": 32}]}, "its_clusters_with_outer_waters": [{"hydrogen_bonds_given_to_the_outer_waters": 10, "hydrogen_bonds_taken_from_them": 0, "ωB97M-V_charge_on_them_e": 1.19, "B3LYP-D4_bonds_to_the_centre_Å": {"F": [1.974], "H₂O": [2.076, 2.082, 2.09, 2.09, 2.114]}, "ωB97M-V_chemical_potential_less_that_with_no_outer_waters_kJ_per_mol": -161.8}], "the_first_cluster's_B3LYP-D4_atoms_Å": "Sn 0.000 0.000 0.000; F -0.279 -1.850 -0.628; O 0.320 1.981 0.584; O -1.920 0.509 -0.623; O -0.605 -0.518 1.917; O 0.751 0.498 -1.912; O 1.940 -0.527 0.572; H 2.632 -0.408 -0.140; H -1.135 0.131 2.493; H -2.012 1.159 -1.422; H 1.724 0.263 -2.004; H 0.889 2.186 1.399; H -0.994 -1.453 2.046; H 0.656 1.478 -2.184; H -0.485 2.600 0.631; H 2.293 -0.230 1.499; H -2.550 0.850 0.097; O -2.029 1.047 3.410; H -1.624 1.932 3.605; H -2.287 0.658 4.260; O 3.998 -2.546 -2.809; H 4.062 -2.513 -3.777; H 4.859 -2.888 -2.518; O 1.575 2.645 2.761; H 2.200 3.381 2.660; H 0.774 3.021 3.209; O -3.472 1.545 1.183; H -3.155 1.296 2.086; H -4.431 1.404 1.159; O -1.693 3.594 0.898; H -2.503 3.032 0.902; H -1.839 4.296 0.246; O 3.285 -0.213 -1.680; H 3.981 0.450 -1.808; H 3.599 -1.051 -2.119; O 1.555 3.504 -5.004; H 1.350 4.388 -5.349; H 2.524 3.464 -4.993; O 0.427 2.956 -2.627; H 0.731 3.595 -1.963; H 0.866 3.204 -3.486; O -2.166 2.125 -2.582; H -2.803 2.825 -2.369; H -1.287 2.571 -2.651; O 2.775 0.206 2.855; H 2.437 -0.378 3.552; H 2.337 1.079 2.998; O -1.555 -2.893 2.256; H -2.349 -3.049 1.719; H -1.836 -3.056 3.172; O -0.869 3.489 3.536; H -1.109 4.181 4.171; H -1.207 3.781 2.658"}], "run_times": ["a search by a learned potential (OrbMol-v2, with a cheap continuum), with single points by B3LYP-D4 in C-PCM water in PySCF, 3 runs (3 to 22 atoms): 18 to 235 s each on 8 vCPUs (AMD EPYC, Intel Xeon).", "relaxation of the likeliest forms by B3LYP-D4 in C-PCM water, in PySCF, 2 runs (20 to 22 atoms): 452 to 631 s each on 8 vCPUs (AMD EPYC).", "a search by a learned potential (OrbMol-v2, with a cheap continuum), with single points and forces by B3LYP-D4 in C-PCM water in PySCF, 2 runs (20 to 22 atoms): 160 to 172 s each on 8 vCPUs (Intel Xeon).", "relaxation of the likeliest forms by B3LYP-D4 in C-PCM water, in PySCF (3 atoms): 17 s on 4 vCPUs (AMD EPYC).", "vibrations by B3LYP-D4 in C-PCM water, in PySCF (3 atoms): 5 s on 4 vCPUs (AMD EPYC).", "def2-TZVPD single points in PySCF, in four functionals in SMD water, and in ωB97M-V also in C-PCM and a vacuum, 10 runs (1 to 22 atoms): 8 to 590 s each on 4 vCPUs (AMD EPYC, Intel Xeon).", "vibrations by B3LYP-D4 in C-PCM water, in PySCF, 4 runs (17 to 22 atoms): 207 to 585 s each on 16 vCPUs (AMD EPYC, Intel Xeon).", "a search of outer waters by a learned potential (OrbMol-v2, with a cheap continuum), 9 runs (37 to 58 atoms): 409 to 1,509 s each on 32 vCPUs (AMD EPYC, Intel Xeon).", "relaxation with outer waters by B3LYP-D4 in C-PCM water, in PySCF, 9 runs (37 to 58 atoms): 219 to 844 s each on 16 vCPUs (AMD EPYC, Intel Xeon).", "def2-TZVPD single points in PySCF, in three functionals in SMD water, 4 runs (53 to 56 atoms): 922 to 1,354 s each on 16 vCPUs (AMD EPYC, Intel Xeon).", "def2-TZVPD single points in PySCF, in three functionals in SMD water, 2 runs (58 atoms): 620 to 871 s each on 32 vCPUs (AMD EPYC, Intel Xeon).", "vibrations with outer waters by B3LYP-D4 in C-PCM water, in PySCF, 9 runs (37 to 55 atoms): 590 to 1,921 s each on 32 vCPUs (AMD EPYC, Intel Xeon).", "single point by B3LYP-D4 in C-PCM water, in PySCF (1 atoms): 10 s on 4 vCPUs (AMD EPYC).", "def2-TZVPD single points in PySCF, in three functionals in SMD water, 3 runs (37 atoms): 510 to 528 s each on 8 vCPUs (AMD EPYC)."]}